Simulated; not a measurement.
{"formula": "BaBPO5", "space_group": "P3_221", "property": "point defect", "of": {"defect": "interstitial Ba"}, "method": {"name": "r²SCAN supercell at one k-point, searched from several starting structures in PBEsol, corrected for its size, and set against HSE06's band edges", "program": "VASP 6.6.1, with our DFT code for the band edges and the permittivity, and pydefect 0.10.1 for the correction"}, "notes": ["Charges from +2 to 0 were calculated, in a supercell of 72 atoms whose images lie 10.0 Å apart. There, at one mean-value k-point, away from Γ, VASP relaxed four defect structures with PBEsol, and then, with r²SCAN, the best at each charge that the defect held. A relaxation stops, often at its first step in the second functional, once it is predicted to gain under 4 meV more in the first or 8 meV in the second, and that gain is counted. One that runs out of steps may have up to 50 meV left. The size correction (after Kumagai and Oba) uses a static permittivity of 7.8.", "Only its likeliest places were calculated, so a lower one may have been missed.", "The remaining notes are on the crystal's structure and ground state.", "The gap in r²SCAN is typically 20 to 30% too narrow, by our tests."], "caution": "Some of these results are doubtful; see the notes after them.", "structure": {"cell": {"a": 7.136, "c": 6.996}, "sites": [["Ba", "3a", 0.3939, 0, "2/3"], ["B", "3a", 0.9069, 0, "2/3"], ["P", "3b", 0.3891, 0, "1/6"], ["O", "3b", 0.9596, 0, "1/6"], ["O", "6c", 0.1391, 0.3216, 0.9633], ["O", "6c", 0.1433, 0.5702, 0.7006]], "relaxed_in": "r²SCAN", "starting_structure": "a measured one from the Crystallography Open Database"}, "values": {"stable_charges": null, "transition_levels": null, "formation_energy_with_fermi_level_at_valence_band_top_eV": null, "formation_energy_with_fermi_level_in_mid_gap_eV": null}, "ground_state": {"method": "r²SCAN", "program": "our DFT code", "energy_above_hull_meV_per_atom": 0, "magnetic_order": "none"}, "notes_on_the_results": {"notes": ["The band edges are HSE06's, by our DFT code, 7.5 eV apart. Aligned by the mean electrostatic potential, HSE06's valence-band top lies 0.85 eV below r²SCAN's, and its conduction-band bottom 0.31 eV above r²SCAN's, whose gap is 6.37 eV with the supercell's settings. Unless it is said below, a deep level stays put while those edges move, so its depth changes by that edge's shift.", "The defect's levels aren't settled, since at a charge of +2 and 0 the whole cell rearranged. Started from the same rearrangement, the perfect supercell gains nothing that matters in PBEsol, so the rearrangement is the defect's own, and reaches too far for this cell.", "These further numbers aren't settled. States at a charge of +2 and 0 aren't counted, since the whole cell rearranged. If they are counted, then by r²SCAN's own states, at +2 and 0, (+2/0) lies 2.34 eV below the conduction-band bottom. The formation energy in mid-gap is then 6.27 eV, under the conditions of growth that favour the defect most."], "on_the_method": {"known_error": "This sort of defect wasn't checked systematically, but donors' levels deeper than 0.1 eV were 0.4 eV from measured ones on average, and anion vacancies' 0.6 eV; formation energies were 0.5 eV off for Schottky and Frenkel pairs, nearly all in halides, and a like calculation of neutral oxygen vacancies was 0.8 eV off."}}, "run_times": {"this_property": ["Our DFT code, r²SCAN single point (24 atoms, 48 k-points): 18 s on 4 vCPUs (Intel Xeon Platinum 8375C).", "Our DFT code, HSE06 single point (24 atoms, 18 k-points): 37 s on 16 vCPUs (AMD EPYC).", "Our DFT code, r²SCAN single point with band energies (24 atoms, 80 k-points, bands at 4 k-points): 21 s on 4 vCPUs (Intel Xeon 6975P-C).", "Our DFT code, r²SCAN DFPT Γ-point phonons, permittivity and Born charges with their ground state (24 atoms, 48 k-points, further k-points of its own for the field's response): 55 s on 16 vCPUs (AMD EPYC).", "pydefect, finite-size charge corrections, 4 runs: 2 to 3 s each on 4 vCPUs, summing to 9 s.", "Its runs, timed or not, include those on the perfect crystal, and any on an element, but not those behind its hull of competing phases."]}}